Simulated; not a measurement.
{"formula": "Y10Ge3Sb3", "space_group": "P-62m", "property": "optical response and colour of a metal", "method": {"name": "r²SCAN", "program": "dft", "known_error": "In our tests on 21 metals, its reflectance near 633 nm missed the measured one by 4 percentage points in the median, but by 19 to 28 in copper, TiN and AuAl₂, and in an earlier test by 38 in VN."}, "notes": ["The spectrum is that of independent particles, without local fields or spin–orbit coupling. The free electrons' damping isn't calculated, but taken as 0.1 eV. The transitions between bands are smeared by 0.1 eV, and their lifetimes, which would smooth peaks and dips, are left out.", "A reflectance is a flat surface's at normal incidence, and the colour is that of its mirror reflection in daylight. They and ε are means over polarisations. The film is free-standing and has that mean ε, and the sunlight is AM1.5G. The sphere is far smaller than the wavelength, and a value for a range is a mean over photon energy. The dip is the lowest clear local minimum from 390 to 750 nm, and its place is only rough.", "The lowest plasmon is taken as the first energy at which ε₁ rises through zero with an ε₂ under 2, or under 5 if that zero is sharp. The strongest peak of energy loss can lie far higher. Over 8 eV ε₁ often grazes zero, so the plasmon can be many eV wide, and another zero could have counted. Its energy hasn't been tested against measurement."], "structure": {"cell": {"a": 8.741, "c": 6.398}, "sites": [["Y", "3f", 0.2449, 0, 0], ["Y", "3g", 0.7561, 0, 0.5], ["Y", "4h", "1/3", "2/3", 0.243], ["Ge", "3f", 0.6124, 0, 0], ["Sb", "3g", 0.3929, 0, 0.5]], "relaxed_in": "r²SCAN", "starting_structure": "a calculated one from the Alexandria database"}, "values": {"unscreened_plasma_energy_of_free_electrons_eV": 2.17, "least_unscreened_plasma_energy_over_polarisations_eV": 2.05, "polarisation_of_plasmon_and_onset": "along c", "lowest_plasmon_eV": 14.62, "interband_onset_eV": null, "reflectance_percent": {"450 nm": 43, "550 nm": 40, "633 nm": 45, "650 nm": 45}, "permittivity_at_633_nm": {"ε1": 4.9, "ε2": 16}, "dip_in_reflectance": {"wavelength_nm": 520, "reflectance_percent": 38}, "interband_ε2": {"0.5 eV": 36, "0.75 eV": 24, "1 eV": 15, "1.25 eV": 10, "1.5 eV": 16, "2 eV": 15, "3 eV": 12, "5 eV": 11}, "colour_CIELAB": {"L*": 71, "a*": 6, "b*": -1, "C*": 6}, "sunlight_absorbed_by_an_opaque_piece_percent": 55, "daylight_through_a_10_nm_film_percent": 34, "width_of_hyperbolic_range_eV": 0.0, "absorption_of_a_small_sphere_in_water_um2_per_um3": {"400 to 700 nm": 15, "700 to 1350 nm": 6.1}, "mean_interband_ε2_from_800_to_2500_nm": 18}, "ground_state": {"method": "r²SCAN", "program": "dft", "energy_above_hull_meV_per_atom": 28, "magnetic_order": "none"}, "notes_on_the_results": {"notes": ["The free electrons' plasma energy is 2.17 eV (2.1 across c and 2.4 along c). The plasmon is given for light polarised along c, where the crystal conducts best. That polarisation's ε₁ first rises through zero at 0.63 eV, but with an ε₂ of 13 that is too damped to count as a plasmon. The lowest zero that is sharp, or has little loss, is the plasmon at 14.62 eV.", "Up to 8 eV, the mean ε₂ of the transitions between bands has local peaks of 17 at 1.7 eV, 14 at 2.7 eV and 11 at 4.9 eV. For light polarised along c, the ε₂ of the transitions between bands is already over 1 at 0.3 eV, the lowest energy that is looked at, so no onset is given. A clear window, in which it stays under 1 just above the plasmon, is looked for only where the plasmon lies under 5 eV.", "At 633 nm, depending on the polarisation, it reflects 44% across c and 49% along c, a contrast of 5 points.", "The absorption of a small sphere of it in water has no strong, clear peak between 0.5 and 5 eV, but rises to 48 μm² per μm³ by 5 eV. The sphere's plasmon needs ε₁ near −3.5 and a small ε₂.", "From 3.15 eV to 4.12 eV, ε₁ is negative for one polarisation and positive for another, and that is the widest of several such stretches. But to count as hyperbolic it has to be larger in size than ε₂ in both, and no such range is 0.05 eV wide. Within that stretch it comes nearest at 3.40 eV, where ε is 3.8 + 9.8i across c and −4.1 + 13i along c."]}, "run_times": {"this_property": ["r²SCAN single point with independent-particle optics (16 atoms, 175 k-points, 266 bands, k·p interpolation between the k-points): 3.1 min on 4 vCPUs (AMD EPYC)."]}}